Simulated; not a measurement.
{"formula": "SrCu2Sn2", "space_group": "C2/m", "property": "electron–phonon coupling and superconductivity", "method": {"name": "Harmonic phonons and their coupling to the electrons by linear response in r²SCAN, without spin–orbit coupling, and then the isotropic Eliashberg equations, with an assumed μ* of 0.13, the conventional value (arXiv:cond-mat/9604124), which we take at the phonons' root mean square energy", "program": "dft", "known_error": "In our tests on 39 superconductors it gave 0.3 to 5.5 times the measured transition temperature, and typically 1.3 times, on 20 its λ was typically 1.5 times the value inferred from experiment, and a few metals that hardly superconduct, or don't, got transitions of up to 12 K."}, "notes": ["The mesh of phonons stands for a supercell 11 Å wide. The electrons' smearing of 0.4 eV, with which the phonons were calculated, can hide a weak charge-density wave. For the sums over the Fermi surface, the phonons and their coupling were interpolated onto a much denser mesh.", "A transition temperature of zero means that none was found down to 0.1 K.", "Our own script gets the gap at 0 K, which is Δ and not 2Δ, from the isotropic transition by Mitrović's fit, the coherence length from that gap, and the penetration depth from λ and the plasma energy, as means over directions for a crystal without defects."], "caution": "Some of these results are doubtful; see the notes after them.", "structure": {"cell": {"a": 11.261, "b": 4.305, "c": 4.846, "beta": 107.93}, "sites": [["Sr", "2a", 0, 0, 0], ["Cu", "4i", 0.2592, 0, 0.862], ["Sn", "4i", 0.3533, 0, 0.4262]], "relaxed_in": "r²SCAN", "starting_structure": "a calculated one from the Materials Project"}, "values": {"electron_phonon_coupling_lambda": 0.4, "lambda_by_the_element_that_moves": {"Sr": 0.08, "Cu": 0.12, "Sn": 0.2}, "three_lowest_branches_share_of_lambda_percent": 42, "most_strongly_coupled_share_of_the_zone_that_gives_half_of_lambda_percent": 45, "superconducting_temperature_K": 0.18, "superconducting_temperature_at_other_mu_star_K": {"0.10": 0.44, "0.16": 0}, "superconducting_temperature_anisotropic_K": 0.22, "superconducting_temperature_by_mcmillans_formula_K": 0.21, "superconducting_temperature_by_allen_and_dynes_formula_K": 0.21, "superconducting_gap_meV": 0.027, "london_penetration_depth_nm": 47, "coherence_length_nm": 4100, "sommerfeld_coefficient_with_phonon_enhancement_mJ_per_K2_per_mol_of_formula_units": 6.1, "states_of_both_spins_at_fermi_level_per_eV_per_atom": 0.37, "plasma_energy_eV": 4.9, "root_mean_square_fermi_speed_1e6_m_per_s": 0.75, "coupling_weighted_logarithmic_mean_phonon_energy_meV": 11, "coupling_weighted_root_mean_square_phonon_energy_meV": 13, "lambda_times_mean_square_phonon_energy_meV2": 63, "phonon_energy_below_which_half_of_lambda_lies_meV": 11, "highest_phonon_energy_meV": 26}, "ground_state": {"method": "r²SCAN", "program": "dft", "energy_above_hull_meV_per_atom": 0, "magnetic_order": "none"}, "notes_on_the_results": {"notes": ["The anisotropic transition temperature is from equations that let the gap vary over the Fermi surface, and follow the density of states away from the Fermi level. At a quarter of that temperature, the middle 90% of the states at the Fermi level have gaps of 0.022 to 0.042 meV, a spread of 64% of their mean. With a transition under 1 K, that spread is unsure, and isn't among the values.", "With an eighth of the points on the mesh for the Fermi surface, λ comes out within 1%, and the transition within 0.1 K. The full mesh's density of states is within 3% of the converged one. The phonons' own mesh wasn't refined. The phonons were calculated directly at none of the wavevectors that would double the primitive cell, so an instability there could be missed.", "The remaining notes are on the crystal's structure and ground state.", "Learned potentials relaxed some other structures of this formula and put them higher, and DFT didn't calculate them, so one may still be lower."]}, "run_times": {"this_property": ["r²SCAN single point, 2 runs (5 atoms): 4 s (100 k-points) and 30 s (800 k-points) on 4 vCPUs.", "r²SCAN relaxation (5 atoms, 360 k-points, 4 steps): 8 s on 16 vCPUs (Intel Xeon).", "r²SCAN DFPT electron–phonon coupling with its ground state, Boltzmann resistivity and Eliashberg equations (5 atoms, 405 k-points, 15-point q-mesh, 7,680-point fine k- and q-mesh): 65 min on 60 vCPUs (Intel Xeon).", "Together these used 65 vCPU-hours."]}}